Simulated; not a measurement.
{"formula": "SrVO3", "space_group": "Pm-3m", "property": "Bader charges", "method": {"name": "r²SCAN+U (U = 1 eV on V), with Bader's analysis of the density", "program": "our DFT code", "known_error": "In our tests on over 100 crystals, our DFT code's and VASP's mean charges of an element differed by 0.01 e in the median, and by about 0.3 e at most, in perchlorates, where our DFT code's match a calculation with all the electrons."}, "notes": ["A Bader charge is not an oxidation state: in a salt it's usually smaller, and in an alloy it also counts how the atoms share the space.", "Our own script averages the atoms' charges, and gives any maximum of the density on a bond between two like atoms of a non-metal or metalloid to those atoms.", "Electrons between the atoms, as in an electride, count as an atom's unless the density has a maximum there.", "The remaining notes are on the crystal's structure and ground state.", "A real form can lie above another if it is made at high pressure or temperature. DFT can also misrank two forms, as r²SCAN puts rutile above anatase, and hcp Co above bcc.", "r²SCAN+U can choose the wrong magnetic order, or give one to a crystal that really has none.", "A U can give moments to a compound with one d electron that really has none, as it does the metal SrVO₃, and VO₂, whose ions really pair."], "caution": "The crystal's structure or ground state is in some doubt; see the notes after the results.", "structure": {"cell": {"a": 3.844}, "sites": [["Sr", "1a", 0, 0, 0], ["V", "1b", 0.5, 0.5, 0.5], ["O", "3c", 0, 0.5, 0.5]], "relaxed_in": "r²SCAN+U (U = 1 eV on V)", "starting_structure": "a measured one from the Crystallography Open Database"}, "values": {"mean_charges_e": {"Sr": 1.63, "V": 2.19, "O": -1.27}, "mean_basin_volumes_Å3": {"Sr": 14.9, "V": 6.6, "O": 11.7}}, "ground_state": {"method": "r²SCAN+U", "program": "our DFT code", "energy_above_hull_meV_per_atom": 12, "magnetic_order": "ferromagnetic"}, "notes_on_the_results": {"notes": ["The remaining notes are on the crystal's structure and ground state.", "The crystal lies 12 meV per atom above another structure of this formula, one built by analogy with a form of CaVO₃, in space group Cmmm.", "The V ions lie on a symmetry axis and, by a rough count from the net moment, may have their d level partly filled, and no run started from a Jahn–Teller distortion that alternates from ion to ion. So r²SCAN+U could have missed a gap that needs such a distortion, or an order of the orbitals or charges.", "The crystal comes out as a metal with its U, which suits insulators: a U favours moments, and an order of charges or orbitals that would open a gap can be missed."]}, "run_times": {"this_property": ["Our DFT code, r²SCAN+U single point with Bader charges (5 atoms, 2,048 k-points, spin-polarised): 13 s on 4 vCPUs (Intel Xeon)."]}}